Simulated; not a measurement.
{"formula": "MgPuI6", "space_group": "P-31m", "property": "magnetic ground state among collinear orders", "method": {"name": "r²SCAN+rVV10", "program": "dft", "known_error": "On compounds of Ce, Yb and the actinides in our tests, it told rightly whether a magnet has a net moment or is an antiferromagnet in 29 of 41, and gave moments to 30 of 43 that have no magnetic order."}, "notes": ["The moments are spins alone, and a site's is that within a sphere whose radius is about 0.4 of its atom's shortest bond.", "The values with spin–orbit coupling rest on a further run, with no atom moved and the spins started along c. All the others leave it out. A small change in an actinide's spin doesn't show that the coupling matters little.", "A partly filled 5f shell has several states in r²SCAN, and a calculation can end in one that is up to 0.1 eV per atom above the lowest, with another gap and another ranking of the magnetic orders.", "The moments on plutonium are the spins alone, without the orbital moment, which opposes the spin and is usually as large or larger. The real moments on plutonium, and their order, may be quite different, or they may vanish.", "The fillings of the 5f orbitals in these states weren't compared, so some of the difference between them may not be a coupling of the spins.", "r²SCAN puts the filled 5f levels of plutonium too high and the empty ones too low, so the real gap may be much wider than r²SCAN's, as it was by 1.5 to 2 eV in our tests of three dioxides.", "The ground state's two gaps alone don't show whether spin–orbit coupling has inverted the bands."], "caution": "Some of these results are doubtful; see the notes after them.", "structure": {"cell": {"a": 7.189, "c": 7.316}, "sites": [["Mg", "1a", 0, 0, 0], ["Pu", "1b", 0, 0, 0.5], ["I", "6k", 0.3237, 0, 0.2402]], "relaxed_in": "r²SCAN+rVV10", "starting_structure": "a calculated one from the Alexandria database"}, "values": {"magnetic_order": "antiferromagnetic", "kind_of_order_is_decided_in_this_method": true, "net_moment_μB_per_formula_unit": 0.0, "site_moments_μB": {"Pu": [4.31, -4.31], "I": [0.05, -0.05]}, "with_spin_orbit": {"sizes_of_spin_moments_μB": {"Pu": 4.1}}, "without_it_on_the_same_k_points": {"sizes_of_spin_moments_μB": {"Pu": 4.31}}, "list_of_orders": [{"order": "the ground state's order (spins opposed in 2/3 of the Pu–Pu pairs at 7.19 Å and all at 7.32 Å)", "energy_meV_per_magnetic_atom": -107}, {"order": "spins opposed in 2/3 of the Pu–Pu pairs at 7.19 Å and none at 7.32 Å", "energy_meV_per_magnetic_atom": -1.9}, {"order": "parallel spins", "energy_meV_per_magnetic_atom": 0}, {"order": "spins opposed in none of the Pu–Pu pairs at 7.19 Å and all at 7.32 Å", "energy_meV_per_magnetic_atom": 0.1}]}, "ground_state": {"method": "r²SCAN+rVV10", "program": "dft", "energy_above_hull_meV_per_atom": 50}, "notes_on_the_results": {"notes": ["By their coarse meshes of k-points, the list's energies can be several meV off.", "The crystal's relaxation began in space group C2/m with 8 atoms in the primitive cell, and ended within 0.03 Å of the higher symmetry of space group P-31m.", "Spins are opposed in 2/3 of the Pu–Pu pairs at 7.19 Å and in all at 7.32 Å. The spins form alternating (1 −1 1) layers, 4.7 Å apart. With its spins parallel, the net moment is 4.00 μB per formula unit, which counts the spin outside the spheres too.", "This is the lowest state found from eight collinear starts. The list's distances and energies, per Pu, are from rougher runs with fewer k-points, on the structure relaxed from parallel spins. With the full k-points, this state lies 107 meV per Pu below parallel spins. Relaxing the crystal in its magnetic order failed or led to another order, so its structure is not its own minimum."]}}